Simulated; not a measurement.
{"formula": "Rb2ScNpSe4", "space_group": "P2/m", "property": "magnetic ground state among collinear orders", "method": {"name": "r²SCAN+rVV10", "program": "dft", "known_error": "On compounds of Ce, Yb and the actinides in our tests, it told rightly whether a magnet has a net moment or is an antiferromagnet in 29 of 41, and gave moments to 30 of 43 that have no magnetic order."}, "notes": ["The moments are spins alone, and a site's is that within a sphere whose radius is about 0.4 of its atom's shortest bond.", "A label such as Se2 counts that element's sites, in the structure's order.", "The values with spin–orbit coupling rest on a further run, with no atom moved and the spins started along c. All the others leave it out. A small change in an actinide's spin doesn't show that the coupling matters little.", "A partly filled 5f shell has several states in r²SCAN, and a calculation can end in one that is up to 0.1 eV per atom above the lowest, with another gap and another ranking of the magnetic orders.", "The moments on neptunium are the spins alone, without the orbital moment, which opposes the spin and is usually as large or larger. The real moments on neptunium, and their order, may be quite different, or they may vanish.", "r²SCAN puts the filled 5f levels of neptunium too high and the empty ones too low, so the real gap may be much wider than r²SCAN's.", "The ground state's two gaps alone don't show whether spin–orbit coupling has inverted the bands.", "With spin–orbit coupling a gap in r²SCAN+rVV10 is usually too narrow, unless the bands are inverted, so it needn't be nearer the real one than the gap without."], "caution": "Some of these results are doubtful; see the notes after them.", "structure": {"cell": {"a": 7.229, "b": 4.167, "c": 8.217, "beta": 106.91}, "sites": [["Rb", "1a", 0, 0, 0], ["Rb", "1e", 0.5, 0.5, 0], ["Sc", "1f", 0, 0.5, 0.5], ["Np", "1g", 0.5, 0, 0.5], ["Se", "2m", 0.2148, 0, 0.6904], ["Se", "2n", 0.2501, 0.5, 0.3029]], "relaxed_in": "r²SCAN+rVV10", "starting_structure": "a calculated one from the Alexandria database"}, "values": {"magnetic_order": "antiferromagnetic", "kind_of_order_is_decided_in_this_method": false, "net_moment_μB_per_formula_unit": 0.0, "site_moments_μB": {"Np": [3.69, -3.69], "Se2": [0.03, -0.03]}, "with_spin_orbit": {"sizes_of_spin_moments_μB": {"Np": 3.54}}, "without_it_on_the_same_k_points": {"sizes_of_spin_moments_μB": {"Np": 3.69}}, "list_of_orders": null}, "ground_state": {"method": "r²SCAN+rVV10", "program": "dft", "energy_above_hull_meV_per_atom": 20}, "notes_on_the_results": {"notes": ["The magnetic order is undecided, since the lowest states are too close to rank with confidence. One of them has a net moment of 4.0 μB per formula unit, and the values are for another. Spins are parallel out to 4.17 Å, and opposed in all of the Np–Np pairs at 7.23 Å and in none at 8.22 Å. The spins form alternating (100) layers, 6.9 Å apart.", "This is the lowest state found from 12 collinear starts. With the full k-points, and relaxed only where that promised a gain, this state lies 0.5 meV per Np below parallel spins. Relaxing this order promised next to no gain, so its structure is the one to which the parallel start relaxed. The gap depends on the order: in r²SCAN+rVV10 and on the same k-points, another state, with a net moment of 4.0 μB per formula unit, has a gap that is 0.22 eV narrower.", "The runs that ranked the magnetic orders may have filled the f orbitals differently, so the energies of the first, rougher runs aren't listed.", "A run with spin–orbit coupling can settle in several states, so it was started both afresh and from the saved density of a run without the coupling. The start from the density gives the values with the coupling, since it ended 169 meV per Np atom below the fresh start, which had a gap of 0.14 eV. These starts can't rule out a still lower state. Each run that read the density was on the DFT code, and its time includes a repeat of the run that saved it."]}}